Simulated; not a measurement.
{"formula": "MnCo2", "space_group": "I4/mmm", "property": "optical response and colour of a metal", "method": {"name": "r²SCAN", "program": "dft", "known_error": "In our tests on 21 metals, its reflectance near 633 nm missed the measured one by 4 percentage points in the median, but by 19 to 28 in copper, TiN and AuAl₂, and in an earlier test by 38 in VN."}, "notes": ["The spectrum is that of independent particles, without local fields or spin–orbit coupling. The free electrons' damping isn't calculated, but taken as 0.1 eV. The transitions between bands are smeared by 0.1 eV, and their lifetimes, which would smooth peaks and dips, are left out.", "A reflectance is a flat surface's at normal incidence, and the colour is that of its mirror reflection in daylight. They and ε are means over polarisations. The film is free-standing and has that mean ε, and the sunlight is AM1.5G. The sphere is far smaller than the wavelength, and a value for a range is a mean over photon energy. The dip is the lowest clear local minimum from 390 to 750 nm, and its place is only rough.", "These are the figures of the magnetic order that is given, and can change much with that order. The plasma energy and colour can be far off if the moments are false.", "The lowest plasmon is taken as the first energy at which ε₁ rises through zero with an ε₂ under 2, or under 5 if that zero is sharp. The strongest peak of energy loss can lie far higher. Over 8 eV ε₁ often grazes zero, so the plasmon can be many eV wide, and another zero could have counted. Its energy hasn't been tested against measurement.", "The remaining notes are on the crystal's structure and ground state.", "r²SCAN puts the magnetic metals Cr, Fe and Co too low in energy beside many of their compounds, so one that has been made can seem unstable, most of all where that element is among its competing phases.", "r²SCAN can give a metal moments that are too large, or that the real one lacks, and can choose the wrong order.", "r²SCAN's large moments on Mn made several metals' volumes over 5% too large in our tests."], "caution": "The crystal's structure or ground state is in some doubt; see the notes after the results.", "values": {"unscreened_plasma_energy_of_free_electrons_eV": 5.39, "least_unscreened_plasma_energy_over_polarisations_eV": 5.21, "polarisation_of_plasmon_and_onset": "none, as they are those of the mean ε", "lowest_plasmon_eV": 15.76, "interband_onset_eV": null, "reflectance_percent": {"450 nm": 51, "550 nm": 53, "633 nm": 58, "650 nm": 58}, "permittivity_at_633_nm": {"ε1": -2.5, "ε2": 21}, "dip_in_reflectance": {"wavelength_nm": 500, "reflectance_percent": 51}, "interband_ε2": {"0.5 eV": 49, "0.75 eV": 37, "1 eV": 27, "1.25 eV": 23, "1.5 eV": 21, "2 eV": 20, "3 eV": 18, "5 eV": 6.8}, "plasmonic_quality_−ε1/ε2_at_633_nm": 0.12, "colour_CIELAB": {"L*": 78, "a*": 3, "b*": 2, "C*": 3}, "sunlight_absorbed_by_an_opaque_piece_percent": 40, "daylight_through_a_10_nm_film_percent": 24, "width_of_hyperbolic_range_eV": 0.0, "absorption_of_a_small_sphere_in_water_um2_per_um3": {"400 to 700 nm": 14, "700 to 1350 nm": 5.7}, "mean_interband_ε2_from_800_to_2500_nm": 30}, "structure": {"cell": {"a": 2.853, "c": 8.674}, "sites": [["Mn", "2a", 0, 0, 0], ["Co", "4e", 0, 0, 0.3243]], "relaxed_in": "r²SCAN", "starting_structure": "a calculated one from the Alexandria database"}, "ground_state": {"method": "r²SCAN", "program": "dft", "energy_above_hull_meV_per_atom": 13, "magnetic_order": "ferromagnetic"}, "notes_on_the_results": {"notes": ["The free electrons' plasma energy is 5.39 eV (5.2 across c and 5.7 along c). The mean ε₁ first rises through zero at 1.50 eV, but with an ε₂ of 22 that is too damped to count as a plasmon. The lowest zero that is sharp, or has little loss, is the plasmon at 15.76 eV.", "Up to 8 eV, the mean ε₂ of the transitions between bands has a local peak of 50 at 0.5 eV. It is already over 1 at 0.3 eV, the lowest energy that is looked at, so no onset is given. A clear window, in which it stays under 1 just above the plasmon, is looked for only where the plasmon lies under 5 eV.", "At 633 nm, by axis, ε is −6.1 + 20i across c and 4.6 + 22i along c. Depending on the polarisation, it reflects 60% across c and 52% along c, a contrast of 8 points.", "The absorption of a small sphere of it in water has no strong, clear peak between 0.5 and 5 eV, but rises to 78 μm² per μm³ by 5 eV. The sphere's plasmon needs ε₁ near −3.5 and a small ε₂.", "From 1.31 eV to 2.47 eV, ε₁ is negative for one polarisation and positive for another, and that is the widest of several such stretches. But to count as hyperbolic it has to be larger in size than ε₂ in both, and no such range is 0.05 eV wide. Within that stretch it comes nearest at 1.87 eV, where ε is −6.0 + 25i across c and 5.4 + 22i along c.", "The remaining notes are on the crystal's structure and ground state.", "The crystal lies 13 meV per atom above another structure of this formula, one from our own calculations in space group Cmmm."]}, "run_times": {"this_property": ["r²SCAN single point with independent-particle optics (3 atoms, 6,561 k-points, 57 bands, k·p interpolation between the k-points, spin-polarised): 2.2 min on 4 vCPUs (AMD EPYC)."]}}